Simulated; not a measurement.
{"formula": "Y4In3Te8", "space_group": "C2/m", "property": "orbital make-up of the electronic states", "method": {"name": "r²SCAN+rVV10, with Löwdin's projections of the states", "program": "our DFT code", "known_error": "In our tests on 61 crystals, our DFT code and VASP agreed within 0.05 eV on a centre and 1 point on a share nine times in ten, but another choice of orbitals often changes a share by 10 to 60% of itself, and typically moves a centre by 0.1 eV, or by 0.3 for an early metal's d and 0.7 for a metal's p."}, "notes": ["Our DFT code projects the states on free atoms' orbitals, made orthogonal by Löwdin's method, and our own script averages over energy, so counts and shares are approximate.", "A shell's centre is the mean energy of the middle 80% of its filled states, over all its element's atoms, and its marks are the means around their 10% and 90% points. Its count includes its share of the bonds, so a formally empty shell has one too.", "Energies are from the Fermi level, and states are counted down to −17 eV. A shell may have gaps between its marks, so its centre is a mean and needn't be a level. Weight in a distant band can pull a mark far out, and the centre too.", "Densities of states are of both spins, and are converged to about 5%, except beside narrow peaks and in dips. Those at the Fermi level are averaged over about 0.1 eV, so beside a steep edge they take in its tail.", "The rest of the states lies in shells that aren't named, such as most elements' outer s, or in no orbital, as between the atoms. Most metals' empty p shells aren't projected on, so their neighbours' counts and shares take in part of that weight.", "The d shell of Y is wide enough to take in part of the neighbours' states, so its weight in the filled states and at the Fermi level can be too high.", "These states are calculated without spin–orbit coupling, which would split In 5p and Te 5p."], "values": {"filled_shells": {"Y 4d": {"electrons_per_atom": 1.8, "centre_eV": null, "lower_mark_eV": null, "upper_mark_eV": -1.0}, "In 5s": {"electrons_per_atom": 1.7, "centre_eV": -3.94, "lower_mark_eV": -7.7, "upper_mark_eV": -0.4}, "In 5p": {"electrons_per_atom": 1.4, "centre_eV": null, "lower_mark_eV": null, "upper_mark_eV": -1.8}, "Te 5s": {"electrons_per_atom": 1.7, "centre_eV": -11.61, "lower_mark_eV": -12.2, "upper_mark_eV": -9.7}, "Te 5p": {"electrons_per_atom": 4.5, "centre_eV": -3.16, "lower_mark_eV": -5.0, "upper_mark_eV": -1.7}}, "states_at_the_fermi_level_per_eV_per_atom": 0.47, "mean_states_per_eV_per_atom_in_ranges_from_the_fermi_level": {"−1.5 to 0 eV": 0.23, "−0.3 to 0 eV": 0.31, "0 to 0.3 eV": 0.29, "0 to 1.5 eV": 0.37}, "shares_at_the_fermi_level_percent": {"Y 4d": 38, "In 5s": 27, "Te 5p": 23, "In 5p": 6, "Te 5s": 2, "the rest": 4}, "states_at_the_fermi_level_per_eV_per_atom_of_its_element": {"Y 4d": 0.67, "In 5s": 0.65, "In 5p": 0.14, "Te 5s": 0.016, "Te 5p": 0.2}}, "structure": {"cell": {"a": 12.558, "b": 12.454, "c": 8.745, "beta": 133.99}, "sites": [["Y", "2a", 0, 0, 0], ["Y", "2c", 0, 0, 0.5], ["Y", "4e", 0.25, 0.25, 0], ["In", "2d", 0, 0.5, 0.5], ["In", "4f", 0.25, 0.25, 0.5], ["Te", "4g", 0, 0.2505, 0], ["Te", "4h", 0, 0.2453, 0.5], ["Te", "4i", 0.2368, 0, 0.489], ["Te", "4i", 0.2445, 0, 0.9913]], "relaxed_in": "r²SCAN+rVV10", "starting_structure": "a calculated one from the Alexandria database"}, "ground_state": {"method": "r²SCAN+rVV10", "program": "our DFT code", "energy_above_hull_meV_per_atom": 90, "magnetic_order": "none"}, "notes_on_the_results": {"notes": ["Part of Y 4d lies far down, among the s bands, which pull its lower mark down to −9.7 eV, and can pull its centre too, which comes out at −3.55 eV, so neither is given as a value.", "Part of In 5p lies far down, among the s bands, which pull its lower mark down to −11.8 eV, and can pull its centre too, which comes out at −5.16 eV, so neither is given as a value.", "Within 1.5 eV of the Fermi level the density of states, per eV and atom and averaged over about 0.1 eV, is highest (0.94) at the upper end of that range. Within 1.5 eV of the Fermi level it is lowest (0.14) at −1.20 eV."]}, "run_times": {"this_property": ["Our DFT code, r²SCAN+rVV10 single point with density of states (15 atoms, 150 k-points, 891-point k-mesh for the density of states): 2.0 min on 16 vCPUs (Intel Xeon)."]}}